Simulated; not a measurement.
{"material": "amorphous Si₆₂B₂₈Ca₁₀ oxynitride with 58% N", "nominal_atomic_percent": {"B": 11.84, "Ca": 4.23, "N": 33.47, "O": 24.24, "Si": 26.22}, "how_its_cells_were_made": "The learned potential PET-MAD-S 1.6 cooled 6 melts of about 102 atoms (starting temperature 3600 to 4400 K) at 99 to 120 K/ps, with its pressure corrected to DFT's, to 45% of their starting temperature, and then to 300 K in a few ps. VASP, in r²SCAN+rVV10 without spin, then relaxed each glass's atoms and volume at 0 K. Springs kept the hot anions from pairing. So fast a quench leaves more disorder than a real glass has, and the composition may really crystallise or unmix.", "caution": "Some of these results are doubtful; see the notes after them.", "cell": "Number 5 of 6. One cell's values scatter about the glass's.", "atoms_in_the_cell": {"B": 12, "Ca": 5, "N": 34, "O": 24, "Si": 26}, "structure": {"method": "A learned potential's quench, last relaxed in r²SCAN+rVV10 by our DFT code.", "cubic_cell_side_angstrom": 10.528, "positions_angstrom": {"B": [[5.63, 0.37, 2.84], [6.92, 3.34, 6.17], [2.61, 2.52, 0.92], [9.52, 10.41, 5.69], [3.51, 1.24, 9.1], [6.33, 9.19, 3.38], [2.06, 5.02, 0.19], [2.92, 0.2, 0.14], [8.96, 6.2, 7.11], [2.12, 3.81, 2.33], [1.28, 7.46, 2.75], [5.73, 7.05, 4.78]], "Ca": [[4.86, 4.37, 10.24], [8.44, 7.16, 2.59], [0.55, 1.32, 9.0], [5.4, 0.81, 6.43], [1.75, 8.78, 6.4]], "N": [[9.04, 1.2, 5.24], [2.81, 6.64, 5.82], [3.99, 9.5, 5.81], [4.9, 9.65, 3.1], [8.52, 2.49, 2.79], [9.69, 5.31, 7.88], [0.1, 0.51, 2.36], [1.24, 2.13, 4.73], [6.02, 3.25, 7.35], [0.21, 9.93, 10.27], [2.69, 7.18, 2.82], [3.8, 4.89, 8.13], [4.93, 6.18, 4.03], [0.61, 4.23, 2.29], [0.75, 4.79, 10.08], [2.74, 3.97, 0.9], [0.23, 0.01, 6.42], [3.73, 3.47, 5.67], [6.5, 2.63, 4.98], [7.25, 5.2, 3.03], [3.8, 1.92, 7.95], [7.93, 0.65, 0.8], [2.48, 4.66, 3.68], [4.13, 7.88, 8.14], [6.52, 9.18, 6.94], [6.27, 9.36, 9.77], [2.34, 2.28, 2.31], [4.96, 5.87, 1.37], [3.65, 10.32, 9.5], [0.06, 2.71, 7.25], [6.7, 8.07, 4.36], [2.7, 1.61, 10.35], [8.3, 6.99, 6.38], [6.83, 0.27, 3.66]], "O": [[10.2, 7.31, 9.48], [7.21, 0.86, 8.0], [4.28, 1.3, 4.35], [0.35, 6.69, 3.54], [0.66, 4.58, 5.27], [6.89, 8.82, 2.07], [8.92, 4.78, 1.08], [5.41, 1.15, 1.71], [8.87, 9.27, 5.32], [5.51, 6.99, 6.14], [2.42, 10.08, 1.22], [6.8, 3.36, 1.06], [0.59, 8.35, 2.0], [8.34, 3.1, 8.78], [1.66, 6.6, 8.12], [10.04, 2.45, 0.51], [8.75, 9.34, 8.55], [8.2, 3.79, 6.28], [5.97, 2.08, 9.82], [2.23, 10.32, 3.84], [2.5, 6.3, 0.28], [4.94, 3.69, 3.08], [4.12, 8.21, 0.45], [8.58, 8.47, 0.45]], "Si": [[2.08, 3.59, 5.07], [9.29, 3.68, 7.52], [0.07, 1.66, 5.94], [0.81, 9.83, 1.29], [0.76, 5.11, 3.72], [3.67, 6.92, 1.32], [9.66, 8.78, 9.78], [6.59, 1.77, 0.79], [4.53, 8.84, 9.56], [9.33, 1.43, 1.65], [0.38, 5.99, 8.9], [3.26, 6.23, 4.26], [10.35, 4.07, 0.81], [7.78, 1.61, 4.16], [4.2, 3.45, 7.35], [7.62, 8.37, 5.79], [7.89, 3.99, 2.14], [4.83, 2.85, 4.44], [6.91, 2.37, 8.52], [3.19, 6.32, 7.48], [1.47, 1.19, 3.3], [3.81, 10.18, 4.27], [7.2, 9.77, 8.38], [5.58, 5.24, 2.79], [7.31, 9.5, 0.66], [4.93, 8.41, 6.72]]}}, "density": {"method": "The volume that VASP's r²SCAN+rVV10 gave after the learned potential's quench.", "known_error": "It was 4% from the measured density (root mean square) in 45 oxide glasses and dense films.", "g_per_cm3": 2.73}, "thermal_conductivity": {"method": "Calculated by the harmonic theory of Allen and Feldman, in r²SCAN+rVV10 without spin, by our plane-wave PAW DFT code. That relaxed the cell's atoms again at its volume, to 0.003 eV/Å, and found its force constants by perturbation theory, at 500 eV and Γ. They were interpolated to 4×4×4 wavevectors, with the long-ranged forces of the Born charges. A mode's diffusivity sums its couplings to the others by the heat flux, and we gave that sum's delta function a Gaussian's standard deviation of 1.7 meV, which is four spacings of the lower half of the modes. The modes have Bose–Einstein statistics, and the structure is frozen at every temperature. Anharmonicity, the long free paths of sound waves, any electrons' heat and a film's interfaces are left out.", "known_error": "It usually reads low, and it failed its check on films. For about 55 bulk oxide glasses at room temperature, it gave a median 0.8 of the measured value, and 0.65 to 1.1 for eight in ten. About a quarter of those were measured as diffusivities, which we multiplied by our own heat capacities. For 19 oxide and nitride films the median was 0.8 too, but that range was 0.5 to 1.6, and it predicted the changes between one laboratory's films no better than assuming none. In–Zn and In–Ga–Zn oxides read 0.45 to 0.75, and no oxide of Hf or Zr could be checked. Other temperatures are nearly unchecked, and the cold values can be much lower still, as Si₃N₄'s was at 100 K.", "at_300_k_w_per_m_k": 1.04, "along_x_y_and_z_at_300_k_w_per_m_k": [0.962, 1.13, 1.02], "by_temperature_w_per_m_k": {"100 K": 0.417, "150 K": 0.646, "200 K": 0.816, "250 K": 0.941, "300 K": 1.04, "400 K": 1.16, "500 K": 1.24, "600 K": 1.29}}, "dielectric_response": {"method": "Perturbation theory in r²SCAN+rVV10 by our DFT code, on a shifted 2×2×2 mesh, with the ions' part from the harmonic modes at Γ. One soft mode can dominate that part in a cell.", "known_error": "These weren't themselves checked against measurements. In 356 oxide cells both constants were a median 2% above those of a method in VASP, whose static constant erred by about 25% against measured oxides. That one was 1.6 to 1.8 times too high for five of nine films with much La or Zr, and only 0.4 to 0.6 of the four highest measured constants, those of Nb₂O₅, SrTa₂O₆, LaLuO₃ and a bismuth borate.", "electronic_dielectric_constant": 3.34, "static_dielectric_constant": 8.68, "mean_born_charges_e": {"B": 2.02, "Ca": 2.41, "N": -2.24, "O": -1.88, "Si": 3.27}}, "notes_on_the_results": {"caution": ["In this cell, as last relaxed in r²SCAN+rVV10 by our DFT code, boron has only two neighbours within 2 Å at 1 of 12 sites. The learned potential's fast quench often leaves such atoms, which a real glass needn't have. In r²SCAN+rVV10, cells with them typically have a harmonic mode at 1,800 to 2,100 cm⁻¹, which cells without them lack."]}, "run_times": ["r²SCAN+rVV10 relaxation, perturbation theory with a field and Allen–Feldman sums in our DFT code (101 atoms): 347 s on 16 vCPUs (AMD EPYC)."]}